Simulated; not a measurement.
{"formula": "Mo2C", "space_group": "Pbcn", "property": "relaxed structure and ground state", "method": {"name": "BEEF-vdW", "program": "VASP 6.6.1", "in_general": "The crystal is relaxed with density functional theory in VASP, a plane-wave PAW code, using BEEF-vdW, a nonlocal van der Waals functional that was trained on molecules, solids and surfaces, with spin. DFT starts from a learned potential's guess (PET-MAD or PET-OMat) where that lies near the starting structure, and from the starting structure too where the guess goes far. A few collinear magnetic orders are tried wherever a moment survives, and the relaxation keeps the starting symmetry unless such an order lowers it. All this is at 0 K, for perfectly ordered crystals, without zero-point energy, spin–orbit coupling or a Hubbard U. VASP gives the energies, forces and stresses, and our own optimiser moves the atoms and the cell, with the stress corrected for the finite cutoff."}, "structure": {"cell": {"a": 4.756, "b": 6.063, "c": 5.221}, "sites": [["Mo", "8d", 0.246, 0.1223, 0.0797], ["C", "4c", 0, 0.3771, 0.25]], "relaxed_in": "BEEF-vdW", "starting_structure": "a calculated one from the Materials Project", "before_relaxation": {"space_group": "Pbcn", "cell": {"a": 4.729, "b": 6.053, "c": 5.21}, "sites": [["Mo", "8d", 0.2455, 0.122, 0.0795], ["C", "4c", 0, 0.3775, 0.25]]}}, "values": {"volume_Å3_per_atom": 12.55, "density_g_per_cm3": 9.0, "formation_energy_eV_per_atom": -0.113, "band_gap_eV": 0.0, "magnetic_order": "none"}, "notes_on_the_results": {"notes": ["Relaxed Mo₂C: space group Pbcn, 12 atoms in the primitive cell, 12.55 Å³ per atom, 9.00 g/cm³", "Neighbours: Mo has 3 C (1 at 2.10, 1 at 2.11 and 1 at 2.13 Å) and 12 Mo at 2.89 to 3.04 Å. C has 6 Mo (2 at 2.10, 2 at 2.11 and 2 at 2.13 Å) [CMo₆ octahedron].", "Formation energy: −0.113 eV per atom, from bcc Mo (space group Im-3m) and graphite (space group P6_3/mmc).", "Magnetism: no moments. No lower state came from starting with parallel spins.", "Band gap (BEEF-vdW): none, so it is a metal. The density of states at the Fermi level, averaged over about 0.1 eV, is 0.56 per eV per atom."]}, "run_times": {"this_calculation": ["VASP, BEEF-vdW single point, 4 runs (12 atoms): from 86 s (36 k-points, spin-polarised, light settings) to 3.5 min (300 k-points) on 16 vCPUs, summing to 9.3 min.", "The learned potential PET-OMat, finite-difference Hessian to precondition DFT's relaxation, 2 runs (12 atoms): 8 to 10 s each on 4 vCPUs (Intel Xeon).", "VASP, BEEF-vdW relaxation, 2 runs (12 atoms): 5.5 min (120 k-points, 5 steps) and 5.5 min (300 k-points, 3 steps) on 16 vCPUs (AMD EPYC).", "VASP, BEEF-vdW single point with band energies (12 atoms, 300 k-points, bands at 148 k-points): 5.9 min on 16 vCPUs (AMD EPYC).", "Together these used 7.0 vCPU-hours."]}}